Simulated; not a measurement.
{"formula": "Sc5SnSe4", "space_group": "I4/m", "property": "electric field gradients and quadrupole couplings", "method": {"name": "r²SCAN", "program": "dft", "known_error": "In our tests on 74 crystals, 83 quadrupole couplings of various elements lay typically 10% from the measured ones, and within 25% four times in five, though small ones can be far off."}, "notes": ["The gradients are for atoms at rest. Vzz is the tensor's principal value of largest size. A coupling is the size of eQVzz/h, for the isotope's tabulated quadrupole moment Q (Stone, IAEA, INDC(NDS)-0833, 2021). A site's number counts its element's sites in the structure's order.", "Spin–orbit coupling is left out, which can move the gradients at and beside Sn. In our tests it moved some heavy elements' by next to nothing, and Bi's in Bi₂Se₃ by over half."], "caution": "Some of these results are doubtful; see the notes after them.", "values": {"sites": {"Sc1": {"Vzz_1e21_V_per_m2": -3.99, "asymmetry": 0.0, "Vzz_axis": "along c (towards a neighbouring Sn)", "isotope": "45Sc", "quadrupole_coupling_size_MHz": 21.2, "highest_NQR_line_MHz": 4.55}, "Sc2": {"Vzz_1e21_V_per_m2": -2.06, "asymmetry": 0.18, "Vzz_axis": "at right angles to c (along its bonds to Se and Sn)", "isotope": "45Sc", "quadrupole_coupling_size_MHz": 11.0, "highest_NQR_line_MHz": 2.34}, "Sn": {"Vzz_1e21_V_per_m2": 0.72, "asymmetry": 0.0}, "Se": {"Vzz_1e21_V_per_m2": -1.01, "asymmetry": 0.03}}}, "structure": {"cell": {"a": 8.779, "c": 5.565}, "sites": [["Sc", "2a", 0, 0, 0], ["Sc", "8h", 0.1946, 0.3995, 0], ["Sn", "2b", 0, 0, 0.5], ["Se", "8h", 0.1018, 0.6992, 0]], "relaxed_in": "r²SCAN", "starting_structure": "a calculated one from the Alexandria database"}, "ground_state": {"method": "r²SCAN", "program": "dft", "energy_above_hull_meV_per_atom": 48, "magnetic_order": "none"}, "notes_on_the_results": {"notes": ["At Sn and Se, a coarser mesh of k-points may change the gradient by up to a quarter, or by 0.04 × 10²¹ V/m² where it is small."]}, "run_times": {"this_property": ["r²SCAN single point with electric field gradients, 2 runs (10 atoms): 12 s (864 k-points) and 24 s (2,048 k-points) on 16 vCPUs (AMD EPYC)."]}}